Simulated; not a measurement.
{"formula": "GeSeBr", "space_group": "C2/m", "property": "spin–orbit splittings at the band edges", "method": {"name": "r²SCAN with spin–orbit coupling", "program": "dft", "known_error": "In our tests on 11 semiconductors with no atom heavier than tellurium, r²SCAN's split-off energies were typically 5% under the measured ones (in Carrier and Wei, arXiv:cond-mat/0403409), while its gaps are usually too narrow, and its spin splittings have had only one test against measurement (Sakano et al., arXiv:1205.3005)."}, "notes": ["The bands, and so the gap, were made self-consistent with spin–orbit coupling, with no atom moved.", "The crystal has an inversion, which with time reversal keeps every level twofold, so no band's spins are split.", "Coordinates of k are in the reciprocal axes of the conventional cell.", "The remaining notes are on the crystal's structure and ground state.", "The gap in r²SCAN+rVV10 is typically 20 to 30% too narrow, by our tests."], "values": {"r²SCAN_gap_without_the_coupling_eV": 1.66, "r²SCAN_gap_with_the_coupling_eV": 1.65, "valence_top_at": "zone-boundary point k = (0, 0, 0.5)", "conduction_bottom_at": "near k = (0.12, 0, 0.18)", "valence_spin_splitting_meV": 0, "valence_spin_splitting_coefficient_α_eV_Å": 0, "conduction_spin_splitting_meV": 0, "conduction_spin_splitting_coefficient_α_eV_Å": 0}, "structure": {"cell": {"a": 13.82, "b": 3.645, "c": 9.972, "beta": 131.61}, "sites": [["Ge", "4i", 0.0908, 0, 0.1619], ["Se", "4i", 0.4173, 0, 0.6938], ["Br", "4i", 0.2755, 0, 0.2021]], "relaxed_in": "r²SCAN+rVV10", "starting_structure": "a calculated one from the Alexandria database"}, "ground_state": {"method": "r²SCAN+rVV10", "program": "dft", "energy_above_hull_meV_per_atom": 22, "magnetic_order": "none"}, "notes_on_the_results": {"notes": ["Without the coupling, neither edge is a threefold level that lies clear of the other bands, so no split-off energy is given."]}, "run_times": {"this_property": ["r²SCAN single point, 2 runs (6 atoms): 5 s (60 k-points) and 14 s (240 k-points) on 4 vCPUs (Intel Xeon).", "r²SCAN single point with band energies, 2 runs (6 atoms, 60 k-points): 9 s (bands at 35 k-points) and 14 s (bands at 107 k-points) on 4 vCPUs (Intel Xeon).", "r²SCAN+SOC single point with band energies (6 atoms, 60 k-points, with a search for the band edges over many further k-points): 14 s on 16 vCPUs (Intel Xeon).", "Together these used 6.5 vCPU-minutes."]}}